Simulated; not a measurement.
{"material": "amorphous SiO₂/largely crystalline HfO₂ with an oxide layer of 75% Ge and 25% Ca", "family": "dipole layers between amorphous silica and largely crystalline hafnia", "design": {"dopant": "Ge", "codopant": "Ca", "share": 25}, "added_cations_1e14_per_cm2": {"Ca": 1.81, "Ge": 5.44}, "method": "Learned potentials made this structure. NEP89 quenched the two films, and PET-MAD relaxed them, and then, with every mass set to 25 u, melted the middle of the stack at 5000 K, held it at 3200 K for 4.5 ps, cooled it to 1400 K in 9 ps and then to 100 K, and relaxed it. r²SCAN at 500 eV (PAW, Γ point, dipole correction) then relaxed it for up to 12 steps, towards 0.12 eV/Å. Atoms tagged 0 stayed where the potentials put them, and those tagged 2 moved as one body. The undoped stacks' and crystalline oxides' values were calculated beforehand in the DFT code, with the same PAW files. A threshold shift is the vacuum step of a blank, which is the same stack with a layer of HfO₂, less this stack's.", "check_against_measurements": "This method missed its check: for six elements, differences between mean shifts were 0.32 V off, where 0.25 was allowed and predicting no change gives 0.44. That supports a large change's direction, and not its size. The other quantities are unchecked. No measured shift was compared for Ca. No measured shift was compared for Ge.", "limits": "There is no silicon channel, gate metal or fixed charge, and the layer was put at the interface by hand. The potentials have no explicit long-range electrostatics. PET-MAD's energies favour large dipoles more than r²SCAN's do, so it probably exaggerates differences between layers. The slab's free faces can set its gap. The melt's height is fixed by an assumed volume for each oxide, which the added thickness mostly repeats.", "note": "This is one small glass. Its step scatters from glass to glass by 0.6 to 1.2 V, depending on the layer, so only the mean of many is a prediction. A state's shares are as the DFT code divides it among the atoms, and another division would give other shares.", "zero_of_the_shifts": "The blank only adds HfO₂ to HfO₂, which should shift nothing, yet its vacuum step lies 0.26 ± 0.05 V from that of the stack with no layer, for an unknown cause. So the zero of these shifts is unsure by about that much, and those from the blank were mostly more negative than the measured ones. This layer's mean shift is negative from the blank and positive from the stack with no layer, so the calculation doesn't show which way it moves a threshold.", "threshold_shift_of_all_cells_V": {"mean": -0.26, "standard_error": 0.087, "cells": 128, "mean_from_the_stack_with_no_layer": 0.005}, "r2SCAN": {"vacuum_step_hafnia_less_silica_eV": -1.623, "slab_gap_eV": 3.752, "highest_filled_state_shares": {"O": 0.93, "Si": 0.0, "Hf": 0.06, "Ge": 0.0, "Ca": 0.0}, "lowest_empty_state_shares": {"O": 0.4, "Si": 0.0, "Hf": 0.6, "Ge": 0.01, "Ca": 0.0}, "threshold_shift_V": -0.304, "largest_force_left_eV_per_angstrom": 0.119, "dopants": {"Ca": {"effective_coordination_number": 5.56, "oxygen_bond_angstrom": 2.353, "share_of_its_oxygens_on_Si": 0.31, "share_of_its_oxygens_on_Hf": 0.62}, "Ge": {"effective_coordination_number": 3.93, "oxygen_bond_angstrom": 1.747, "share_of_its_oxygens_on_Si": 0.2, "share_of_its_oxygens_on_Hf": 0.6}}, "Si_O_Si_bridges": 45, "oxygens_on_one_Si": 6, "O_O_bonds": 0}, "structure_from_the_learned_potentials": {"cell_angstrom": [10.5, 10.5, 29.0], "elements": "O O O O Si O O Si Si Si O O Si O O O O Si Si O O O O O Si Si O Si O O O O O Si Si Si O Si Si Si Si O O O O O O Si O O O O O O O O O O Si Si Si O O Si O O Si O O O Si O O O O O Hf O O Hf O O O O Hf O O O O O O O Hf O Hf O Hf O O Hf O O Hf Hf Hf Hf O Hf Hf O O Hf O O Hf O O O O O O Hf Hf O Hf O O O O O Hf Hf Hf O O Hf O Hf O O Hf O O O Ge Ge O Ge Ge O O Ge O O O O O Ca Ca O O O O O O Ge", "tags": "1011010000011000100100010110010101111111100011011001010111101110100100012111122221221221111122111222111211122112121221212111211212122222122112221111111111111111111111", "positions_angstrom": [[0.151, 5.326, 10.571], [8.428, 9.501, 7.392], [1.242, 2.334, 9.577], [1.48, 5.992, 12.777], [6.46, 1.243, 5.916], [6.447, 6.752, 11.54], [7.334, 5.438, 5.633], [0.918, 10.482, 6.43], [5.293, 10.36, 8.161], [8.407, 6.592, 6.091], [3.147, 2.494, 5.999], [1.952, 7.176, 15.625], [7.372, 8.059, 11.275], [2.041, 4.934, 5.969], [6.105, 4.55, 7.883], [6.341, 0.931, 7.508], [5.259, 10.426, 9.772], [0.314, 2.493, 8.243], [7.405, 8.448, 8.088], [2.44, 9.539, 9.906], [0.814, 1.424, 7.153], [8.409, 8.034, 5.261], [5.873, 8.886, 7.699], [4.861, 5.411, 9.931], [0.693, 5.272, 6.837], [6.34, 0.225, 10.954], [6.008, 1.536, 11.893], [3.574, 0.929, 6.044], [9.287, 2.164, 8.636], [5.127, 2.85, 9.856], [3.861, 0.274, 7.52], [3.97, 10.34, 12.213], [2.281, 0.068, 5.532], [0.934, 9.334, 9.243], [2.546, 6.852, 11.914], [0.64, 4.712, 12.057], [9.048, 6.34, 14.701], [0.932, 6.439, 9.649], [8.59, 2.018, 10.106], [9.355, 4.759, 14.575], [2.601, 9.849, 11.505], [7.872, 6.982, 7.583], [10.147, 10.115, 5.482], [5.003, 0.852, 5.246], [6.634, 9.403, 11.828], [0.283, 7.929, 9.733], [0.218, 3.897, 7.502], [6.115, 2.97, 11.159], [1.574, 0.585, 11.824], [9.927, 5.966, 6.066], [1.153, 6.205, 8.065], [2.403, 6.552, 10.337], [7.592, 0.254, 5.256], [2.342, 8.404, 12.213], [3.555, 4.084, 8.01], [7.686, 0.677, 10.15], [4.009, 6.235, 12.358], [7.976, 3.9, 14.81], [0.639, 1.326, 10.735], [6.264, 4.364, 6.251], [5.261, 5.699, 11.454], [0.066, 0.043, 9.848], [10.296, 4.364, 15.85], [4.898, 4.13, 8.923], [9.754, 1.99, 11.256], [6.743, 2.852, 5.801], [3.355, 4.049, 6.384], [5.795, 2.991, 16.26], [0.94, 9.397, 7.634], [4.732, 4.597, 5.696], [8.635, 9.6, 5.783], [7.588, 8.322, 9.698], [4.578, 9.567, 21.939], [8.296, 0.822, 20.051], [1.085, 4.709, 18.853], [2.666, 9.662, 14.625], [9.994, 4.196, 17.779], [7.347, 0.821, 23.698], [2.049, 9.565, 21.732], [0.807, 2.567, 23.321], [7.347, 7.823, 23.71], [3.583, 6.242, 17.865], [7.347, 4.316, 23.704], [4.904, 4.321, 23.747], [6.848, 10.02, 15.754], [4.903, 7.815, 23.749], [4.582, 2.569, 21.933], [8.498, 7.878, 20.098], [8.52, 4.272, 20.09], [4.716, 8.073, 16.259], [3.208, 4.363, 20.19], [6.551, 7.627, 18.622], [6.052, 2.568, 23.327], [9.825, 9.567, 21.941], [4.566, 4.176, 17.239], [5.729, 10.038, 17.366], [7.468, 2.566, 19.598], [4.905, 0.82, 23.749], [7.298, 6.076, 21.749], [6.05, 9.567, 23.33], [8.346, 2.846, 17.624], [3.488, 7.793, 20.083], [10.065, 0.614, 17.373], [0.802, 6.068, 23.323], [1.99, 2.793, 19.586], [1.861, 9.396, 19.656], [0.269, 10.247, 18.979], [3.464, 7.818, 22.218], [6.046, 6.068, 23.33], [5.5, 0.07, 14.469], [3.425, 2.765, 18.239], [8.711, 7.819, 22.232], [8.885, 5.847, 18.033], [7.297, 9.569, 21.745], [7.454, 5.995, 19.442], [4.581, 6.07, 21.93], [10.159, 4.321, 23.752], [8.378, 9.836, 17.702], [2.1, 7.821, 23.696], [3.078, 9.525, 18.129], [9.827, 6.071, 21.937], [2.334, 6.127, 19.59], [4.708, 8.299, 18.301], [2.911, 0.889, 19.992], [3.467, 4.319, 22.215], [0.317, 9.343, 16.494], [9.876, 4.486, 13.071], [2.054, 2.57, 21.732], [6.064, 4.783, 18.614], [2.1, 4.315, 23.689], [4.322, 0.791, 18.33], [3.469, 0.818, 22.216], [8.715, 4.32, 22.23], [10.16, 0.819, 23.75], [9.83, 2.571, 21.938], [0.805, 9.565, 23.322], [3.636, 0.948, 16.465], [8.717, 0.819, 22.227], [2.1, 0.816, 23.686], [0.798, 1.46, 16.024], [7.327, 9.511, 19.492], [2.051, 6.074, 21.736], [10.158, 7.816, 23.754], [7.302, 2.574, 21.743], [9.071, 7.858, 13.844], [2.438, 1.984, 15.779], [5.801, 1.956, 18.994], [7.481, 2.76, 16.018], [3.875, 0.237, 13.954], [0.993, 7.584, 19.32], [5.36, 9.772, 19.643], [1.296, 8.784, 15.165], [4.451, 5.393, 15.496], [2.778, 3.677, 15.952], [7.899, 8.706, 14.78], [1.677, 3.529, 12.09], [3.102, 1.819, 14.078], [3.251, 4.107, 13.666], [9.751, 7.946, 17.986], [0.159, 8.563, 13.859], [7.6, 3.245, 10.569], [0.263, 2.347, 18.544], [8.716, 7.793, 12.131], [5.6, 4.209, 12.109], [8.044, 1.143, 15.686], [3.6, 6.789, 16.056]]}, "structure_after_r2SCAN": {"cell_angstrom": [10.5, 10.5, 29.0], "elements": "O O O O Si O O Si Si Si O O Si O O O O Si Si O O O O O Si Si O Si O O O O O Si Si Si O Si Si Si Si O O O O O O Si O O O O O O O O O O Si Si Si O O Si O O Si O O O Si O O O O O Hf O O Hf O O O O Hf O O O O O O O Hf O Hf O Hf O O Hf O O Hf Hf Hf Hf O Hf Hf O O Hf O O Hf O O O O O O Hf Hf O Hf O O O O O Hf Hf Hf O O Hf O Hf O O Hf O O O Ge Ge O Ge Ge O O Ge O O O O O Ca Ca O O O O O O Ge", "tags": "1011010000011000100100010110010101111111100011011001010111101110100100012111122221221221111122111222111211122112121221212111211212122222122112221111111111111111111111", "positions_angstrom": [[0.213, 5.378, 10.575], [8.428, 9.501, 7.392], [1.246, 2.343, 9.573], [1.539, 6.152, 12.743], [6.46, 1.243, 5.916], [6.541, 6.762, 11.514], [7.334, 5.438, 5.633], [0.918, 10.482, 6.43], [5.293, 10.36, 8.161], [8.407, 6.592, 6.091], [3.147, 2.494, 5.999], [1.96, 7.426, 15.508], [7.4, 8.113, 11.259], [2.041, 4.934, 5.969], [6.105, 4.55, 7.883], [6.341, 0.931, 7.508], [5.272, 10.453, 9.767], [0.314, 2.493, 8.243], [7.405, 8.448, 8.088], [2.463, 9.61, 9.882], [0.814, 1.424, 7.153], [8.409, 8.034, 5.261], [5.873, 8.886, 7.699], [4.891, 5.432, 9.908], [0.693, 5.272, 6.837], [6.337, 0.255, 10.962], [6.055, 1.586, 11.892], [3.574, 0.929, 6.044], [9.287, 2.164, 8.636], [5.131, 2.863, 9.867], [3.861, 0.274, 7.52], [4.044, 10.495, 12.13], [2.281, 0.068, 5.532], [0.955, 9.36, 9.243], [2.629, 6.95, 11.864], [0.745, 4.828, 12.061], [9.287, 6.598, 14.642], [0.976, 6.477, 9.64], [8.6, 2.029, 10.11], [9.464, 4.997, 14.548], [2.673, 9.948, 11.471], [7.872, 6.982, 7.583], [10.147, 10.115, 5.482], [5.003, 0.852, 5.246], [6.611, 9.419, 11.823], [0.317, 7.956, 9.737], [0.218, 3.897, 7.502], [6.146, 3.004, 11.144], [1.603, 0.637, 11.813], [9.927, 5.966, 6.066], [1.153, 6.205, 8.065], [2.461, 6.632, 10.294], [7.592, 0.254, 5.256], [2.508, 8.499, 12.189], [3.555, 4.084, 8.01], [7.705, 0.687, 10.178], [4.086, 6.312, 12.299], [8.014, 4.249, 14.739], [0.643, 1.331, 10.722], [6.264, 4.364, 6.251], [5.331, 5.745, 11.411], [0.066, 0.047, 9.856], [10.317, 4.574, 15.87], [4.898, 4.13, 8.923], [9.772, 2.011, 11.253], [6.743, 2.852, 5.801], [3.355, 4.049, 6.384], [5.823, 3.261, 16.101], [0.94, 9.397, 7.634], [4.732, 4.597, 5.696], [8.635, 9.6, 5.783], [7.596, 8.36, 9.686], [4.574, 9.899, 21.762], [8.271, 1.154, 19.877], [1.046, 4.982, 18.825], [2.763, 9.87, 14.527], [9.931, 4.496, 17.78], [7.342, 1.153, 23.522], [2.045, 9.898, 21.556], [0.802, 2.9, 23.144], [7.342, 8.155, 23.534], [3.585, 6.479, 17.703], [7.342, 4.648, 23.528], [4.899, 4.654, 23.571], [6.981, 10.285, 15.68], [4.899, 8.148, 23.573], [4.578, 2.902, 21.757], [8.495, 8.224, 19.919], [8.581, 4.585, 19.897], [4.721, 8.322, 16.108], [3.245, 4.674, 20.013], [6.522, 7.912, 18.494], [6.047, 2.9, 23.151], [9.821, 9.899, 21.765], [4.592, 4.438, 17.095], [5.765, 10.282, 17.234], [7.426, 2.897, 19.442], [4.9, 1.152, 23.573], [7.293, 6.408, 21.573], [6.046, 9.899, 23.154], [8.326, 3.14, 17.51], [3.477, 8.095, 19.914], [10.109, 0.928, 17.163], [0.797, 6.4, 23.147], [2.006, 3.1, 19.416], [1.844, 9.695, 19.474], [0.253, 10.513, 18.776], [3.459, 8.15, 22.042], [6.042, 6.401, 23.154], [5.611, 0.282, 14.384], [3.432, 3.038, 18.078], [8.706, 8.152, 22.056], [8.866, 6.2, 17.878], [7.292, 9.901, 21.569], [7.462, 6.321, 19.284], [4.576, 6.402, 21.754], [10.154, 4.654, 23.575], [8.376, 10.144, 17.511], [2.096, 8.153, 23.52], [3.06, 9.809, 17.954], [9.822, 6.403, 21.761], [2.336, 6.423, 19.424], [4.69, 8.577, 18.131], [2.908, 1.183, 19.828], [3.462, 4.651, 22.039], [0.326, 9.623, 16.301], [9.999, 4.59, 13.085], [2.049, 2.902, 21.556], [6.113, 5.018, 18.498], [2.096, 4.647, 23.513], [4.324, 1.059, 18.178], [3.464, 1.15, 22.039], [8.71, 4.652, 22.054], [10.155, 1.151, 23.574], [9.825, 2.904, 21.761], [0.801, 9.898, 23.146], [3.706, 1.201, 16.304], [8.712, 1.151, 22.051], [2.095, 1.148, 23.51], [0.861, 1.699, 15.814], [7.301, 9.841, 19.308], [2.046, 6.406, 21.56], [10.153, 8.148, 23.578], [7.298, 2.906, 21.567], [9.175, 8.098, 13.769], [2.498, 2.219, 15.599], [5.802, 2.219, 18.814], [7.515, 3.056, 15.886], [3.986, 0.433, 13.868], [1.007, 7.874, 19.118], [5.327, 10.053, 19.486], [1.346, 9.045, 15.013], [4.506, 5.651, 15.355], [2.857, 3.906, 15.782], [8.014, 8.933, 14.728], [1.826, 3.694, 12.068], [3.208, 2.011, 13.927], [3.434, 4.259, 13.557], [9.757, 8.27, 17.797], [0.239, 8.853, 13.674], [7.622, 3.274, 10.54], [0.295, 2.61, 18.357], [8.767, 7.922, 12.085], [5.65, 4.26, 12.085], [8.13, 1.452, 15.552], [3.619, 7.034, 15.886]]}, "run_times": ["melt and quench of 2 cells with the learned potential PET-MAD, 64 runs (166 atoms): 2,285 to 4,811 s each on 4 vCPUs (AMD EPYC, Intel Xeon).", "r²SCAN relaxation, 128 runs (166 atoms): 95 to 694 s each on 16 vCPUs (AMD EPYC, Intel Xeon).", "HSE06 single point, 4 runs (166 atoms): 393 to 558 s each on 16 vCPUs (AMD EPYC)."]}